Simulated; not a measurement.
{"subject": "Diffusion of Cu in place of Ni, with one Ni vacancy, along the (101) twin boundary of NiSi (MnP type)", "series": ["Vacancies, alone or with a guest, diffusing along the (101) twin boundary of NiSi (MnP type), in which the moving element changes", "Diffusion of Cu in place of Ni, with one Ni vacancy, along grain boundaries of NiSi (MnP type), in which the boundary changes"], "method": "Plane-wave PAW r²SCAN, at a cutoff of 480 eV, with no spin–orbit coupling, zero-point energy, tunnelling or entropy. The periodic cell has 224 sites and one defect, 10.1 Å from its images. Its size is fixed, as are the atoms at its second boundary, 13.3 Å away. The perfect crystal's cell has 96 sites, and meshes that are about as dense. A learned potential proposed the defect's forms and the hops between them, some of several atoms at once, within about 4.5 Å of the boundary. An optimiser of ours then relaxed on r²SCAN's forces the forms that might be lowest, and the forms and saddles of the lowest routes, aiming at 0.03 eV/Å, on 4 k-points and with a Gaussian smearing of 0.25 eV. Those runs had no spin. It passed by those of the host's hops that the potential, corrected by the case's DFT results, put about 0.3 eV or more under their route's top. For some lesser hop it found only a path that stays under the route's top, and no saddle. Hops in which atoms pass from site to site in a ring round the cell, or that take an antisite about half its width from the rest of the defect, were left out. Each relaxed hop was traced from end to end, in steps that move no atom by more than about 1 Å, so a short one may have no points but its ends and its top. No frequencies were calculated. Each energy is a single point on 21 k-points, with a search for lower electronic states, extrapolated from a smearing of 0.15 eV. There the program solves a few k-points and interpolates to the rest, and the search's trials take a coarser mesh. The other methods are such single points on r²SCAN's deciding structures, on 21 k-points, scaled to their own volume of NiSi: PBEsol (360 eV, lengths × 0.9978) and RPBE (360 eV, lengths × 1.0162). Lengths, charges and moments are r²SCAN's. A route is a chain of hops that carries Cu on without end, at least partly along the named direction, and its migration barrier is its highest point over that defect's lowest form. A guest and its vacancy or extra atom travel together, within about half the cell's width, so routes on which they part are left out. Of the host's atoms only Ni was sent from site to site, so forms and routes with antisites weren't sought, though any that turned up count. They could raise or lower the barrier. Each migration barrier counts from the lowest state in its own cell, so where the boundary binds the mover it can have a higher one than the crystal and still carry more.", "known_errors": "In random cases without a gap, a second search, twice as hard and on another potential, changed the easiest direction's value by 0.03 eV on average (2% of the mean value), and by over 0.1 eV in 4 of 32, and the other direction's by 0.02 eV on average (1% of the mean value), and by over 0.1 eV in 3 of 32. In tests, mostly of metals' grain boundaries, a new search in a cell of about twice the area changed the easiest direction's value by 0.15 eV on average (8% of the mean value), and by over 0.1 eV in 7 of 12, and the other direction's by 0.13 eV on average (6% of the mean value), and by over 0.1 eV in 3 of 11. One ordered boundary or interface at 0 K isn't a real one, which is more disordered and has many routes. ", "lab_check": "Too few measurements could be compared to pass or fail our migration barriers in conducting compounds. The mean error of r²SCAN was 1.56 eV for 3 loosely measured activation energies of guests in films of TiN (205% of their size, with all of ours too high). Such measurements disagree widely, and a film may have open gaps between its grains.", "clean_boundary": {"method": "r²SCAN", "crystal": "MnP type", "disorientation_deg": 85.01, "energy_J_m2": 0.573, "excess_volume_A": 0.15, "roomiest_hole_radius_A": 2.06, "roomiest_hole_radius_in_the_bulk_A": 1.93, "repeat_in_coincidence_cells": 2, "found_by": "A search of 978 trials on interatomic potentials, ranked by the learned PET-MAD, varied the grains' slide, the boundary's number of atoms and its repeat, at the crystal's composition. r²SCAN relaxed the lowest candidates, and this is the lowest of those that ended soundly, or the simplest that ties with it."}, "doubts": ["At the boundary a lone Ni vacancy's lowest route passes through antisites in r²SCAN. Those weren't sought systematically beside the guest, so the guest's barrier may be too high, and its values don't compare with that vacancy's.", "Some of these results are doubtful; see the notes after them."], "in_the_perfect_crystal": [{"defect": "Cu in place of Ni, with one Ni vacancy", "searched": {"PET-MAD": {"starts": 44, "forms": 33, "paths": 116}, "r²SCAN": {"forms": 13, "paths": 3, "further_tops_looked_at": 11}}, "forms": [{"form": "A", "Cu": {"neighbours_A": {"Si": [2.31, 2.38, 2.42, 2.43, 2.43, 2.48], "Ni": [2.61, 2.64, 2.66, 2.69]}, "next_atom_beyond_those_A": 3.27, "Voronoi_volume_A3": 12.2, "from_the_nearest_Ni_site_A": 0.03, "Bader_charge_e": -0.19}, "emptiest_Ni_site_before_it_was_emptied": {"neighbours_A": {"Si": [2.26, 2.31, 2.31, 2.36, 2.39, 2.39], "Ni": [2.64, 2.64, 2.69, 2.69]}, "next_atom_beyond_those_A": 3.34, "Voronoi_volume_A3": 11.5}, "nearest_atom_to_that_site_now_A": 2.1, "Cu_to_that_A": 3.85, "over_the_lowest_form_eV": {"r²SCAN": 0.0}}, {"form": "B", "Cu": {"neighbours_A": {"Si": [2.32, 2.38, 2.41, 2.43, 2.47, 2.48], "Ni": [2.62, 2.63, 2.65, 2.72]}, "next_atom_beyond_those_A": 3.22, "Voronoi_volume_A3": 12.3, "from_the_nearest_Ni_site_A": 0.07, "Bader_charge_e": -0.21}, "emptiest_Ni_site_before_it_was_emptied": {"neighbours_A": {"Si": [2.26, 2.31, 2.31, 2.36, 2.39, 2.39], "Ni": [2.64, 2.64, 2.69, 2.69]}, "next_atom_beyond_those_A": 3.34, "Voronoi_volume_A3": 11.5}, "nearest_atom_to_that_site_now_A": 1.99, "Cu_to_that_A": 4.15, "over_the_lowest_form_eV": {"r²SCAN": 0.02}}, {"form": "C", "Cu": {"neighbours_A": {"Si": [2.31, 2.38, 2.38, 2.43, 2.44, 2.51], "Ni": [2.6, 2.65, 2.66, 2.67]}, "next_atom_beyond_those_A": 3.32, "Voronoi_volume_A3": 12.1, "from_the_nearest_Ni_site_A": 0.05, "Bader_charge_e": -0.23}, "emptiest_Ni_site_before_it_was_emptied": {"neighbours_A": {"Si": [2.26, 2.31, 2.31, 2.36, 2.39, 2.39], "Ni": [2.64, 2.64, 2.69, 2.69]}, "next_atom_beyond_those_A": 3.34, "Voronoi_volume_A3": 11.5}, "nearest_atom_to_that_site_now_A": 2.1, "Cu_to_that_A": 4.25, "over_the_lowest_form_eV": {"r²SCAN": 0.04}}, {"form": "D", "Cu": {"neighbours_A": {"Si": [2.32, 2.37, 2.39, 2.39, 2.44, 2.47], "Ni": [2.62, 2.63, 2.63, 2.72]}, "next_atom_beyond_those_A": 3.46, "Voronoi_volume_A3": 12.0, "from_the_nearest_Ni_site_A": 0.07, "Bader_charge_e": -0.28}, "emptiest_Ni_site_before_it_was_emptied": {"neighbours_A": {"Si": [2.26, 2.31, 2.31, 2.36, 2.39, 2.39], "Ni": [2.64, 2.64, 2.69, 2.69]}, "next_atom_beyond_those_A": 3.34, "Voronoi_volume_A3": 11.5}, "nearest_atom_to_that_site_now_A": 2.09, "Cu_to_that_A": 3.28, "over_the_lowest_form_eV": {"r²SCAN": 0.13}}], "main_hops": [{"hop": 1, "between_forms": ["D", "D"], "atoms_that_move_A": [["Cu", 3.21]], "Cu_at_the_top": {"neighbours_A": {"Si": [2.11, 2.22, 2.36, 2.5, 2.51], "Ni": [2.27, 2.43, 2.58]}, "next_atom_beyond_those_A": 2.95, "Voronoi_volume_A3": 12.2, "Bader_charge_e": -0.42}, "top_over_its_two_ends_eV": {"r²SCAN": [2.37, 2.37]}, "top_over_the_lowest_form_eV": {"r²SCAN": 2.49}}], "lowest_route_in_any_direction": {"hops_in_a_repeat": 8, "repeat_A": 3.34, "highest_hop": 1, "migration_barrier_eV": {"r²SCAN": 2.49, "PBEsol": 2.52, "RPBE": 2.3}}}], "at_the_boundary": [{"defect": "Cu in place of Ni, with one Ni vacancy", "searched": {"PET-MAD": {"starts": 212, "forms": 291, "paths": 703}, "r²SCAN": {"forms": 34, "paths": 26, "further_tops_looked_at": 19}}, "forms": [{"form": "A", "Cu": {"height_A": 0.32, "neighbours_A": {"Si": [2.39, 2.42, 2.42, 2.44, 3.07, 3.08], "Ni": [2.55, 2.65, 2.66, 2.67]}, "next_atom_beyond_those_A": 3.55, "Voronoi_volume_A3": 15.1, "from_the_nearest_Ni_site_A": 2.05, "Bader_charge_e": -0.02}, "emptiest_Ni_site_before_it_was_emptied": {"height_A": 0.34, "neighbours_A": {"Si": [2.26, 2.31, 2.32, 2.38, 2.42], "Ni": [2.54, 2.58, 2.65, 2.78, 2.82]}, "next_atom_beyond_those_A": 3.23, "Voronoi_volume_A3": 12.2}, "nearest_atom_to_that_site_now_A": 1.97, "Cu_to_that_A": 2.05, "host_atoms_well_off_their_sites": 1, "over_the_lowest_form_eV": {"r²SCAN": 0.0}}, {"form": "B", "Cu": {"height_A": 0.33, "neighbours_A": {"Si": [2.32, 2.38, 2.54, 2.57, 2.86], "Ni": [2.55, 2.57, 2.68, 2.74]}, "next_atom_beyond_those_A": 2.97, "Voronoi_volume_A3": 14.4, "from_the_nearest_Ni_site_A": 0.14, "Bader_charge_e": -0.0}, "emptiest_Ni_site_before_it_was_emptied": {"height_A": 0.34, "neighbours_A": {"Si": [2.26, 2.31, 2.32, 2.38, 2.42], "Ni": [2.54, 2.58, 2.65, 2.78, 2.82]}, "next_atom_beyond_those_A": 3.23, "Voronoi_volume_A3": 12.2}, "nearest_atom_to_that_site_now_A": 1.96, "Cu_to_that_A": 3.74, "host_atoms_well_off_their_sites": 1, "over_the_lowest_form_eV": {"r²SCAN": 0.14}}, {"form": "C", "Cu": {"height_A": 0.34, "neighbours_A": {"Si": [2.31, 2.39, 2.64, 2.64, 2.7, 2.72], "Ni": [2.53, 2.65, 2.66, 2.67]}, "next_atom_beyond_those_A": 3.32, "Voronoi_volume_A3": 13.9, "from_the_nearest_Ni_site_A": 0.26, "Bader_charge_e": -0.0}, "emptiest_Ni_site_before_it_was_emptied": {"height_A": 0.34, "neighbours_A": {"Si": [2.26, 2.31, 2.32, 2.38, 2.42], "Ni": [2.54, 2.58, 2.65, 2.78, 2.82]}, "next_atom_beyond_those_A": 3.23, "Voronoi_volume_A3": 12.2}, "nearest_atom_to_that_site_now_A": 2.0, "Cu_to_that_A": 3.85, "over_the_lowest_form_eV": {"r²SCAN": 0.22}}, {"form": "D", "Cu": {"height_A": 0.32, "neighbours_A": {"Si": [2.31, 2.4, 2.62, 2.62, 2.63, 2.64], "Ni": [2.49, 2.62, 2.63, 2.67]}, "next_atom_beyond_those_A": 3.29, "Voronoi_volume_A3": 13.4, "from_the_nearest_Ni_site_A": 0.26, "Bader_charge_e": -0.01}, "emptiest_Ni_site_before_it_was_emptied": {"height_A": 0.34, "neighbours_A": {"Si": [2.26, 2.31, 2.32, 2.38, 2.42], "Ni": [2.54, 2.58, 2.65, 2.78, 2.82]}, "next_atom_beyond_those_A": 3.23, "Voronoi_volume_A3": 12.2}, "nearest_atom_to_that_site_now_A": 1.97, "Cu_to_that_A": 3.83, "over_the_lowest_form_eV": {"r²SCAN": 0.31}}, {"form": "E", "Cu": {"height_A": 0.32, "neighbours_A": {"Si": [2.34, 2.39, 2.41, 2.44], "Ni": [2.38, 2.47, 2.63, 2.64, 2.74, 2.91]}, "next_atom_beyond_those_A": 3.12, "Voronoi_volume_A3": 12.7, "from_the_nearest_Ni_site_A": 0.21, "Bader_charge_e": -0.03}, "emptiest_Ni_site_before_it_was_emptied": {"height_A": 1.78, "neighbours_A": {"Si": [2.29, 2.31, 2.32, 2.32, 2.37, 2.37]}, "next_atom_beyond_those_A": 2.63, "Voronoi_volume_A3": 11.8}, "nearest_atom_to_that_site_now_A": 1.88, "Cu_to_that_A": 3.79, "host_atoms_well_off_their_sites": 2, "over_the_lowest_form_eV": {"r²SCAN": 0.62}}, {"form": "F", "Cu": {"height_A": 0.06, "neighbours_A": {"Si": [2.32, 2.37, 2.5, 2.57, 2.62], "Ni": [2.44, 2.52, 2.55, 2.82]}, "next_atom_beyond_those_A": 3.15, "Voronoi_volume_A3": 13.7, "from_the_nearest_Ni_site_A": 1.66, "Bader_charge_e": -0.06}, "antisites": ["Si on Ni, 3.9 Å from the empty site"], "atoms_between_sites": ["Cu", "Ni", "Si"], "element_of_the_empty_site": "Ni", "emptiest_Ni_site_before_it_was_emptied": {"height_A": 0.34, "neighbours_A": {"Si": [2.26, 2.31, 2.32, 2.38, 2.42], "Ni": [2.54, 2.58, 2.65, 2.78, 2.82]}, "next_atom_beyond_those_A": 3.23, "Voronoi_volume_A3": 12.2}, "nearest_atom_to_that_site_now_A": 0.16, "Cu_to_that_A": 2.3, "host_atoms_well_off_their_sites": 3, "over_the_lowest_form_eV": {"r²SCAN": 1.05}}, {"form": "G", "Cu": {"height_A": 0.26, "neighbours_A": {"Si": [2.35, 2.35, 2.39, 2.45], "Ni": [2.38, 2.49, 2.61, 2.61, 2.73]}, "next_atom_beyond_those_A": 3.1, "Voronoi_volume_A3": 12.8, "from_the_nearest_Ni_site_A": 0.31, "Bader_charge_e": -0.04}, "antisites": ["Si on Ni, 2.3 Å from the empty site"], "atoms_between_sites": ["Ni", "Si"], "element_of_the_empty_site": "Si", "emptiest_Ni_site_before_it_was_emptied": {"height_A": 1.78, "neighbours_A": {"Si": [2.29, 2.31, 2.32, 2.32, 2.37, 2.37]}, "next_atom_beyond_those_A": 2.63, "Voronoi_volume_A3": 11.8}, "nearest_atom_to_that_site_now_A": 1.69, "Cu_to_that_A": 3.8, "host_atoms_well_off_their_sites": 3, "over_the_lowest_form_eV": {"r²SCAN": 1.07}}], "main_hops": [{"hop": 1, "between_forms": ["F", "G"], "atoms_that_move_A": [["Ni", 2.08], ["Cu", 1.92]], "Cu_at_the_top": {"height_A": 0.33, "neighbours_A": {"Si": [2.3, 2.42, 2.49, 2.51], "Ni": [2.54, 2.56, 2.57, 2.7, 2.74]}, "next_atom_beyond_those_A": 2.96, "Voronoi_volume_A3": 13.2, "Bader_charge_e": 0.01}, "top_over_its_two_ends_eV": {"r²SCAN": [0.27, 0.24]}, "top_over_the_lowest_form_eV": {"r²SCAN": 1.31}}, {"hop": 2, "between_forms": ["one that isn't listed", "one that isn't listed"], "atoms_that_move_A": [["Ni", 2.51]], "Ni_at_the_top": {"height_A": 0.85, "neighbours_A": {"Si": [2.25, 2.25, 2.33, 2.49, 2.77], "Ni": [2.72, 2.75]}, "next_atom_beyond_those_A": 2.92, "Voronoi_volume_A3": 13.8, "Bader_charge_e": -0.33}, "top_over_the_lowest_form_eV": {"r²SCAN": 1.53}}, {"hop": 3, "between_forms": ["E", "B"], "atoms_that_move_A": [["Ni", 2.71]], "Ni_at_the_top": {"height_A": 1.71, "neighbours_A": {"Si": [2.24, 2.28, 2.31, 2.31], "Ni": [2.49]}, "next_atom_beyond_those_A": 2.76, "Voronoi_volume_A3": 14.0, "Bader_charge_e": -0.39}, "top": "A saddle that converged only to 0.07 eV/Å.", "top_over_its_two_ends_eV": {"r²SCAN": [0.96, 1.44]}, "top_over_the_lowest_form_eV": {"r²SCAN": 1.58}}, {"hop": 4, "between_forms": ["one that isn't listed", "one that isn't listed"], "atoms_that_move_A": [["Si", 2.28]], "Si_at_the_top": {"height_A": 1.25, "neighbours_A": {"Ni": [2.18, 2.25]}, "next_atom_beyond_those_A": 2.53, "Voronoi_volume_A3": 17.3, "Bader_charge_e": 0.43}, "top_over_the_lowest_form_eV": {"r²SCAN": 1.58}}, {"hop": 5, "between_forms": ["one that isn't listed", "one that isn't listed"], "atoms_that_move_A": [["Si", 2.29]], "Si_at_the_top": {"height_A": 1.25, "neighbours_A": {"Ni": [2.18, 2.25]}, "next_atom_beyond_those_A": 2.53, "Voronoi_volume_A3": 17.3, "Bader_charge_e": 0.42}, "top_over_the_lowest_form_eV": {"r²SCAN": 1.59}}, {"hop": 6, "between_forms": ["C", "D"], "atoms_that_move_A": [["Cu", 3.83]], "Cu_at_the_top": {"height_A": 0.3, "neighbours_A": {"Si": [2.14, 2.17, 2.17], "Ni": [2.27, 2.43, 2.44]}, "next_atom_beyond_those_A": 3.02, "Voronoi_volume_A3": 14.5, "Bader_charge_e": -0.35}, "top_over_its_two_ends_eV": {"r²SCAN": [1.83, 1.74]}, "top_over_the_lowest_form_eV": {"r²SCAN": 2.05}}], "lowest_route_along_[010]": {"hops_in_a_repeat": 21, "repeat_A": {"[010]": 6.69, "[-101]": 0.0}, "highest_hop": 5, "migration_barrier_eV": {"r²SCAN": 1.59, "PBEsol": 1.42, "RPBE": 1.35}}, "lowest_route_along_[-101]": {"hops_in_a_repeat": 20, "repeat_A": {"[010]": 0.0, "[-101]": 7.56}, "highest_hop": 6, "migration_barrier_eV": {"r²SCAN": 2.05, "PBEsol": 2.2, "RPBE": 1.93}}}], "result": {"in the perfect crystal": {"migration_barrier_eV": {"r²SCAN": 2.49, "PBEsol": 2.52, "RPBE": 2.3}}, "along [010]": {"migration_barrier_eV": {"r²SCAN": 1.59, "PBEsol": 1.42, "RPBE": 1.35}}, "along [-101]": {"migration_barrier_eV": {"r²SCAN": 2.05, "PBEsol": 2.2, "RPBE": 1.93}}, "segregation_energy_eV_negative_if_bound": {"r²SCAN": -1.05, "PBEsol": -0.76, "RPBE": -0.81}, "easiest_top_over_the_lowest_state_in_the_perfect_crystal_eV": {"r²SCAN": 0.54, "PBEsol": 0.66, "RPBE": 0.55}, "easiest_direction_less_the_perfect_crystal_eV": {"r²SCAN": -0.9, "PBEsol": -1.1, "RPBE": -0.95}, "agreement": "The methods agree on the sign. In r²SCAN, PBEsol and RPBE the migration barrier is lower along the boundary. They span 0.20 eV, or 18% of the largest.", "with_the_segregation_energy_counted": {"about": "That difference plus the segregation energy is the change in the activation energy of the flux that this defect carries, while it's dilute and in equilibrium with the perfect crystal. A strongly bound one soon fills its sites, and then gains less. Another defect may carry more.", "easiest_direction_less_the_perfect_crystal_eV": {"r²SCAN": -1.95, "PBEsol": -1.86, "RPBE": -1.76}, "agreement": "The methods agree on the sign. In r²SCAN, PBEsol and RPBE that flux has a lower activation energy along the boundary. They span 0.19 eV, or 10% of the largest."}, "log10_rates": {"about": "The common logarithm of (kT/h) exp(−E/kT), per second, with that migration barrier as E. The prefactor is assumed, and entropies and correlation are left out, so it may be off by a few powers of ten. It's for a defect that is already there.", "at_100_C": {"easiest direction": {"r²SCAN": -8.6, "PBEsol": -6.3, "RPBE": -5.3, "spread": 3.3}, "perfect crystal": {"r²SCAN": -20.7, "PBEsol": -21.1, "RPBE": -18.2, "spread": 2.9}}, "at_400_C": {"easiest direction": {"r²SCAN": 1.2, "PBEsol": 2.5, "RPBE": 3.0, "spread": 1.8}, "perfect crystal": {"r²SCAN": -5.5, "PBEsol": -5.7, "RPBE": -4.1, "spread": 1.6}}}}, "structures": {"of": "Cu in place of Ni, with one Ni vacancy, at the boundary, relaxed in r²SCAN", "cell_A": [[6.6893, 7.5588, 0.0], [-6.6893, 7.5588, 0.0], [0.0, 0.0, 26.6576]], "boundary_at_z_A": 13.33, "symbols": "Si Si Si Si Si Si Si Si Si Si Si Si Si Si Si Si Ni Ni Ni Ni Ni Ni Ni Ni Ni Ni Ni Ni Ni Ni Ni Ni Ni Ni Ni Ni Ni Ni Ni Ni Si Si Si Si Si Si Si Si Si Si Si Si Si Si Si Si Si Si Si Si Si Si Si Si Si Si Si Si Si Si Si Si Si Si Si Si Si Si Si Si Si Si Si Si Si Si Si Si Si Si Si Si Si Si Si Si Si Si Si Si Si Si Si Si Si Si Si Si Si Si Si Si Si Si Si Si Si Si Si Si Si Si Si Si Si Si Si Si Si Si Si Si Si Si Si Si Ni Ni Ni Ni Ni Ni Ni Ni Ni Ni Ni Ni Ni Ni Ni Ni Ni Ni Ni Ni Ni Ni Ni Ni Ni Ni Ni Ni Ni Ni Ni Ni Ni Ni Ni Ni Ni Ni Ni Ni Ni Ni Ni Ni Ni Ni Ni Ni Ni Ni Ni Ni Ni Ni Ni Ni Ni Ni Ni Ni Ni Ni Ni Ni Ni Ni Ni Ni Ni Ni Ni Ni Ni Ni Ni Ni Ni Ni Ni Ni Ni Ni Ni Ni Ni Ni Cu", "lowest_form_A": [[2.51, 5.13, 0.21], [5.85, 4.46, 0.3], [0.84, 1.82, 1.82], [4.18, 1.82, 1.82], [0.84, 5.6, 24.84], [4.18, 5.6, 24.84], [5.85, 0.68, 26.36], [2.51, 1.35, 26.45], [2.51, 12.69, 0.21], [5.85, 12.02, 0.3], [0.84, 9.38, 1.82], [4.18, 9.38, 1.82], [0.84, 13.16, 24.84], [4.18, 13.16, 24.84], [5.85, 8.24, 26.36], [2.51, 8.91, 26.45], [0.57, 6.38, 0.34], [4.44, 6.38, 0.34], [0.96, 4.14, 1.7], [4.05, 4.14, 1.7], [2.51, 0.21, 1.78], [5.85, 0.26, 1.91], [5.85, 4.04, 24.75], [2.51, 3.99, 24.88], [0.96, 0.36, 24.96], [4.05, 0.36, 24.96], [4.44, 2.61, 26.31], [0.57, 2.6, 26.31], [0.57, 13.94, 0.34], [4.44, 13.94, 0.34], [0.96, 11.7, 1.7], [4.05, 11.7, 1.7], [2.51, 7.77, 1.78], [5.85, 7.82, 1.91], [5.85, 11.6, 24.75], [2.51, 11.55, 24.88], [0.96, 7.92, 24.96], [4.05, 7.92, 24.96], [4.44, 10.16, 26.31], [0.57, 10.16, 26.31], [0.83, 6.31, 2.58], [4.18, 6.31, 2.58], [5.85, 4.38, 3.2], [2.51, 4.42, 3.32], [2.51, 1.31, 3.82], [5.85, 1.31, 3.88], [4.18, 5.99, 5.7], [0.84, 5.98, 5.69], [4.18, 2.89, 6.28], [0.84, 2.89, 6.28], [5.85, 0.97, 7.01], [2.51, 0.98, 7.02], [5.83, 5.44, 7.66], [2.53, 5.45, 7.67], [0.87, 2.56, 9.44], [4.18, 2.58, 9.47], [4.18, 7.06, 10.1], [0.76, 7.04, 10.08], [5.82, 5.18, 11.05], [2.55, 5.18, 11.06], [5.85, 2.04, 11.5], [2.51, 2.04, 11.5], [0.76, 6.95, 12.96], [4.18, 7.29, 12.88], [4.18, 2.58, 13.49], [0.84, 3.1, 13.58], [2.48, 5.63, 15.24], [5.88, 5.63, 15.24], [2.49, 1.21, 15.92], [5.88, 1.21, 15.92], [0.83, 3.14, 16.55], [4.18, 3.1, 16.67], [4.18, 6.19, 17.21], [0.84, 6.22, 17.21], [2.5, 1.58, 19.01], [5.86, 1.57, 19.02], [2.5, 4.67, 19.66], [5.86, 4.67, 19.66], [0.84, 6.61, 20.37], [4.18, 6.6, 20.37], [0.83, 2.15, 20.97], [4.18, 2.13, 20.99], [5.86, 5.07, 22.78], [2.5, 5.07, 22.83], [2.51, 0.61, 23.34], [5.85, 0.58, 23.47], [0.83, 2.52, 24.07], [4.18, 2.52, 24.07], [0.83, 13.86, 2.58], [4.18, 13.87, 2.58], [5.86, 11.94, 3.19], [2.51, 11.97, 3.31], [2.51, 8.88, 3.82], [5.85, 8.88, 3.88], [4.18, 13.52, 5.67], [0.83, 13.54, 5.69], [4.18, 10.45, 6.28], [0.82, 10.45, 6.29], [5.85, 8.52, 7.01], [2.51, 8.53, 7.02], [5.88, 12.98, 7.64], [2.48, 12.99, 7.65], [0.8, 10.12, 9.44], [4.18, 10.09, 9.44], [4.18, 14.54, 9.96], [0.91, 14.6, 10.08], [5.88, 12.67, 10.72], [2.49, 12.67, 10.72], [5.88, 9.66, 11.46], [2.48, 9.66, 11.46], [0.91, 14.51, 12.96], [4.18, 13.96, 13.15], [4.18, 10.38, 13.48], [0.83, 10.66, 13.58], [2.5, 13.28, 15.15], [5.86, 13.28, 15.15], [2.53, 8.79, 15.88], [5.83, 8.79, 15.88], [0.84, 10.7, 16.55], [4.18, 10.68, 16.62], [4.18, 13.78, 17.18], [0.83, 13.78, 17.21], [2.51, 9.14, 19.01], [5.85, 9.14, 19.02], [2.5, 12.24, 19.63], [5.86, 12.24, 19.63], [0.83, 14.17, 20.37], [4.18, 14.17, 20.36], [0.84, 9.7, 20.97], [4.18, 9.7, 20.97], [5.85, 12.63, 22.77], [2.51, 12.63, 22.83], [2.51, 8.17, 23.34], [5.85, 8.14, 23.47], [0.83, 10.08, 24.07], [4.18, 10.08, 24.08], [0.83, 2.88, 4.02], [4.18, 2.88, 4.02], [2.51, 6.62, 4.13], [5.85, 6.59, 4.14], [4.17, 0.68, 5.44], [0.84, 0.68, 5.45], [5.85, 4.4, 5.51], [2.51, 4.4, 5.55], [4.18, 7.04, 7.82], [0.83, 7.02, 7.8], [5.84, 3.19, 7.85], [2.52, 3.19, 7.86], [0.9, 4.85, 9.21], [4.18, 4.86, 9.26], [5.83, 0.99, 9.27], [2.53, 0.99, 9.27], [0.87, 3.64, 11.41], [4.18, 3.64, 11.48], [5.93, 7.4, 11.52], [2.43, 7.4, 11.52], [6.03, 1.21, 13.68], [2.33, 1.2, 13.68], [5.76, 3.39, 15.07], [2.6, 3.38, 15.08], [4.18, 7.2, 15.11], [0.89, 7.25, 15.17], [5.87, 4.63, 17.4], [2.49, 4.63, 17.4], [4.18, 0.91, 17.49], [0.81, 0.93, 17.46], [2.52, 6.88, 18.8], [5.84, 6.87, 18.81], [0.83, 3.16, 18.85], [4.18, 3.16, 18.9], [2.5, 0.56, 21.12], [5.86, 0.56, 21.16], [0.83, 4.41, 21.21], [4.18, 4.4, 21.22], [5.86, 2.78, 22.52], [2.5, 2.82, 22.53], [0.83, 6.63, 22.64], [4.18, 6.63, 22.64], [0.82, 10.44, 4.02], [4.18, 10.44, 4.01], [2.5, 14.18, 4.13], [5.85, 14.14, 4.13], [4.17, 8.24, 5.45], [0.84, 8.24, 5.45], [5.86, 11.95, 5.49], [2.5, 11.95, 5.54], [4.18, 14.57, 7.75], [0.83, 14.58, 7.8], [5.86, 10.73, 7.85], [2.5, 10.73, 7.85], [0.77, 12.41, 9.21], [4.18, 12.35, 9.16], [5.88, 8.56, 9.27], [2.49, 8.56, 9.27], [0.8, 11.2, 11.41], [4.18, 11.21, 11.43], [5.66, 14.85, 11.6], [2.69, 14.85, 11.6], [2.35, 12.54, 12.97], [6.01, 12.54, 12.97], [5.96, 8.75, 13.64], [2.4, 8.75, 13.64], [5.78, 10.97, 15.04], [2.58, 10.97, 15.04], [4.18, 14.88, 15.18], [0.78, 14.81, 15.17], [5.86, 12.22, 17.36], [2.5, 12.22, 17.36], [4.18, 8.47, 17.45], [0.86, 8.49, 17.46], [2.5, 14.44, 18.79], [5.86, 14.43, 18.79], [0.84, 10.72, 18.85], [4.18, 10.74, 18.87], [2.51, 8.12, 21.12], [5.85, 8.12, 21.16], [0.85, 11.97, 21.21], [4.18, 11.97, 21.2], [5.85, 10.34, 22.52], [2.51, 10.37, 22.52], [0.83, 14.19, 22.64], [4.18, 14.19, 22.63], [4.18, 4.97, 13.65]], "top_of_the_easiest_route_A": [[2.51, 5.13, 0.21], [5.85, 4.46, 0.3], [0.84, 1.82, 1.82], [4.18, 1.82, 1.82], [0.84, 5.6, 24.84], [4.18, 5.6, 24.84], [5.85, 0.68, 26.36], [2.51, 1.35, 26.45], [2.51, 12.69, 0.21], [5.85, 12.02, 0.3], [0.84, 9.38, 1.82], [4.18, 9.38, 1.82], [0.84, 13.16, 24.84], [4.18, 13.16, 24.84], [5.85, 8.24, 26.36], [2.51, 8.91, 26.45], [0.57, 6.38, 0.34], [4.44, 6.38, 0.34], [0.96, 4.14, 1.7], [4.05, 4.14, 1.7], [2.51, 0.21, 1.78], [5.85, 0.26, 1.91], [5.85, 4.04, 24.75], [2.51, 3.99, 24.88], [0.96, 0.36, 24.96], [4.05, 0.36, 24.96], [4.44, 2.61, 26.31], [0.57, 2.6, 26.31], [0.57, 13.94, 0.34], [4.44, 13.94, 0.34], [0.96, 11.7, 1.7], [4.05, 11.7, 1.7], [2.51, 7.77, 1.78], [5.85, 7.82, 1.91], [5.85, 11.6, 24.75], [2.51, 11.55, 24.88], [0.96, 7.92, 24.96], [4.05, 7.92, 24.96], [4.44, 10.16, 26.31], [0.57, 10.16, 26.31], [0.84, 6.3, 2.58], [4.18, 6.3, 2.58], [5.85, 4.36, 3.19], [2.51, 4.4, 3.31], [2.51, 1.3, 3.82], [5.86, 1.3, 3.88], [4.18, 5.94, 5.68], [0.84, 5.94, 5.69], [4.18, 2.84, 6.29], [0.84, 2.83, 6.29], [5.86, 0.92, 7.0], [2.5, 0.9, 7.01], [5.85, 5.38, 7.62], [2.5, 5.38, 7.65], [0.84, 2.44, 9.45], [4.16, 2.46, 9.46], [4.18, 6.95, 10.05], [0.8, 6.96, 10.11], [5.86, 5.05, 10.73], [2.54, 5.09, 10.73], [5.89, 1.98, 11.45], [3.29, 1.6, 12.08], [0.78, 6.9, 13.06], [4.18, 6.62, 13.13], [4.18, 3.34, 13.68], [0.76, 3.15, 13.72], [2.48, 5.84, 15.17], [5.86, 5.8, 15.17], [2.5, 1.34, 15.68], [5.84, 1.35, 15.92], [0.78, 3.23, 16.57], [4.17, 3.23, 16.59], [4.19, 6.28, 17.2], [0.81, 6.3, 17.22], [2.5, 1.65, 19.01], [5.83, 1.64, 19.01], [2.5, 4.73, 19.64], [5.85, 4.72, 19.64], [0.83, 6.65, 20.37], [4.18, 6.65, 20.37], [0.83, 2.19, 20.97], [4.18, 2.19, 20.97], [5.85, 5.09, 22.78], [2.51, 5.09, 22.83], [2.51, 0.63, 23.34], [5.85, 0.59, 23.47], [0.83, 2.52, 24.08], [4.18, 2.52, 24.08], [0.83, 13.86, 2.58], [4.18, 13.86, 2.58], [5.86, 11.92, 3.19], [2.51, 11.96, 3.31], [2.51, 8.86, 3.83], [5.85, 8.85, 3.88], [4.19, 13.48, 5.66], [0.83, 13.49, 5.68], [4.2, 10.41, 6.29], [0.83, 10.41, 6.29], [5.86, 8.47, 7.02], [2.51, 8.48, 7.03], [5.87, 12.92, 7.62], [2.51, 12.95, 7.63], [0.84, 10.04, 9.44], [4.19, 10.01, 9.46], [4.17, 14.49, 9.95], [0.88, 14.53, 10.09], [5.82, 12.64, 10.74], [2.53, 12.55, 10.72], [5.92, 9.49, 11.49], [2.52, 9.54, 11.51], [0.84, 14.36, 13.09], [4.18, 14.02, 13.21], [4.17, 10.25, 13.49], [0.86, 10.58, 13.58], [2.51, 13.38, 15.14], [5.85, 13.33, 15.19], [2.5, 8.85, 15.93], [5.87, 8.87, 15.93], [0.89, 10.78, 16.59], [4.15, 10.75, 16.68], [4.17, 13.86, 17.22], [0.84, 13.87, 17.21], [2.5, 9.19, 19.02], [5.87, 9.18, 19.02], [2.5, 12.29, 19.64], [5.85, 12.29, 19.66], [0.83, 14.21, 20.37], [4.18, 14.21, 20.37], [0.83, 9.74, 20.98], [4.18, 9.73, 20.99], [5.85, 12.65, 22.78], [2.5, 12.65, 22.84], [2.51, 8.19, 23.35], [5.85, 8.15, 23.47], [0.83, 10.08, 24.08], [4.18, 10.09, 24.08], [0.83, 2.86, 4.02], [4.18, 2.86, 4.02], [2.51, 6.6, 4.13], [5.85, 6.56, 4.14], [4.18, 0.64, 5.44], [0.84, 0.64, 5.44], [5.85, 4.35, 5.49], [2.51, 4.35, 5.54], [4.17, 6.96, 7.79], [0.83, 6.97, 7.81], [5.84, 3.12, 7.85], [2.5, 3.12, 7.87], [0.83, 4.74, 9.22], [4.19, 4.74, 9.18], [5.87, 0.91, 9.26], [2.51, 0.88, 9.24], [4.17, 3.57, 11.45], [5.83, 7.2, 11.61], [2.54, 7.22, 11.62], [2.4, 4.96, 13.0], [5.92, 4.95, 12.99], [5.89, 1.23, 13.66], [-0.69, 1.2, 13.67], [5.9, 3.5, 15.09], [2.48, 3.56, 15.12], [4.2, 7.38, 15.21], [0.79, 7.38, 15.24], [5.87, 4.73, 17.38], [2.49, 4.75, 17.38], [4.13, 1.03, 17.45], [0.88, 1.03, 17.45], [2.5, 6.93, 18.8], [5.85, 6.93, 18.8], [0.82, 3.22, 18.85], [4.17, 3.22, 18.85], [2.5, 0.6, 21.12], [5.85, 0.6, 21.16], [0.84, 4.45, 21.21], [4.17, 4.45, 21.21], [5.85, 2.8, 22.52], [2.51, 2.84, 22.53], [0.83, 6.65, 22.64], [4.18, 6.65, 22.64], [0.83, 10.42, 4.02], [4.19, 10.42, 4.02], [2.51, 14.16, 4.13], [5.86, 14.13, 4.13], [4.18, 8.2, 5.45], [0.85, 8.21, 5.45], [5.87, 11.91, 5.49], [2.51, 11.91, 5.53], [4.2, 14.51, 7.74], [0.82, 14.51, 7.8], [5.87, 10.67, 7.86], [2.52, 10.68, 7.86], [0.83, 12.31, 9.17], [4.2, 12.27, 9.15], [5.85, 8.44, 9.28], [2.5, 8.47, 9.29], [0.83, 11.12, 11.42], [4.24, 11.11, 11.45], [5.68, 14.81, 11.61], [2.63, 14.69, 11.59], [2.38, 12.52, 12.98], [5.99, 12.56, 12.99], [2.38, 8.73, 13.68], [5.67, 11.04, 15.06], [2.61, 11.03, 15.04], [4.22, 14.94, 15.24], [0.82, 14.94, 15.24], [5.84, 12.28, 17.4], [2.51, 12.3, 17.39], [4.18, 8.55, 17.49], [0.82, 8.58, 17.48], [2.5, 14.5, 18.8], [5.84, 14.5, 18.82], [0.83, 10.78, 18.87], [4.18, 10.78, 18.9], [2.51, 8.15, 21.13], [5.86, 8.16, 21.17], [0.84, 12.0, 21.21], [4.17, 12.0, 21.21], [5.85, 10.36, 22.52], [2.5, 10.39, 22.53], [0.83, 14.21, 22.64], [4.18, 14.21, 22.64], [0.91, 3.56, 11.48]]}, "notes_on_the_results": {"doubts": ["For Cu in place of Ni, with one Ni vacancy, at the boundary: its route along [010] passes a form with an atom on another element's site, and such routes weren't sought systematically."]}, "run_times": ["search for forms and paths on the learned potential PET-MAD (223 atoms): 10,311 s on 16 vCPUs (Intel Xeon).", "r²SCAN relaxations of forms, paths and saddles in the DFT code, 19 runs (223 atoms): 16 to 348 s each on one H100.", "force constants on the learned potential PET-MAD, from which DFT's optimiser starts, 16 runs (223 atoms): 72 to 449 s each on 8 vCPUs (AMD EPYC, Intel Xeon).", "search for forms and paths on the learned potential PET-MAD, 12 runs (95 to 223 atoms): 2 to 2,470 s each on 8 vCPUs (AMD EPYC, Intel Xeon).", "r²SCAN single point, with a search for lower electronic states, in the DFT code, 13 runs (223 atoms): 54 to 88 s each on one H100.", "PBEsol stresses of the perfect crystal, for its lattice, in the DFT code (8 atoms): 54 s on 16 vCPUs (AMD EPYC).", "PBEsol single point, with a search for lower electronic states, in the DFT code, 4 runs (223 atoms): 30 to 34 s each on one H100.", "RPBE stresses of the perfect crystal, for its lattice, in the DFT code (8 atoms): 49 s on 16 vCPUs (AMD EPYC).", "RPBE single point, with a search for lower electronic states, in the DFT code, 4 runs (223 atoms): 29 to 49 s each on one H100.", "r²SCAN single point, with a search for lower electronic states, in the DFT code (224 atoms): 55 s on one H200.", "PBEsol single point, with a search for lower electronic states, in the DFT code (224 atoms): 27 s on one H200.", "RPBE single point, with a search for lower electronic states, in the DFT code (224 atoms): 39 s on one H200.", "r²SCAN relaxations of forms, paths and saddles in the DFT code, 12 runs (95 atoms): 117 to 1,277 s each on 8 vCPUs (AMD EPYC, AMD EPYC 9755, Intel Xeon, Intel Xeon 6975P-C).", "r²SCAN single point, with a search for lower electronic states, in the DFT code, 6 runs (95 to 96 atoms): 413 to 687 s each on 8 vCPUs (AMD EPYC, AMD EPYC 9755, Intel Xeon 6975P-C).", "PBEsol single point, with a search for lower electronic states, in the DFT code, 4 runs (95 to 96 atoms): 160 to 278 s each on 8 vCPUs (AMD EPYC).", "RPBE single point, with a search for lower electronic states, in the DFT code, 4 runs (95 to 96 atoms): 156 to 347 s each on 8 vCPUs (AMD EPYC, Intel Xeon)."]}